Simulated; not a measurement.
{"formula": "AgAsS", "space_group": "Pnma", "property": "band gap", "method": {"name": "HSE06, without phonons or spin–orbit coupling, but for the values that name the coupling", "program": "dft", "known_error": "In our tests on 80 compounds of Cu or Ag, HSE06 missed the measured gap by 0.35 eV on average, and was usually too narrow."}, "notes": ["HSE06's band edges were sought on its k-mesh, at points where the ground state's bands lie at or near their edges, and where its own levels pointed to a narrower gap. So a place that symmetry doesn't fix is usually taken from those bands, and is only rough.", "The change that spin–orbit coupling makes to the gap is from HSE06 made self-consistent with it.", "Coordinates of k are in the reciprocal axes of the conventional cell."], "values": {"band_gap_eV": 0.6, "gap_type": "indirect", "valence_top_at": "Γ", "conduction_bottom_at": "near k = (0, 0, 0.25)", "least_direct_gap_eV": 0.72, "least_direct_gap_at": "Γ", "band_gap_with_spin_orbit_eV": 0.59, "least_direct_gap_with_spin_orbit_eV": 0.7}, "structure": {"cell": {"a": 12.024, "b": 3.862, "c": 6.052}, "sites": [["Ag", "4c", 0.165, 0.25, 0.0661], ["As", "4c", 0.0105, 0.25, 0.3649], ["S", "4c", 0.343, 0.25, 0.2902]], "relaxed_in": "r²SCAN", "starting_structure": "a calculated one from the Materials Project"}, "ground_state": {"method": "r²SCAN", "program": "dft", "energy_above_hull_meV_per_atom": 17, "band_gap_eV": 0.11, "magnetic_order": "none"}, "notes_on_the_results": {"notes": ["At their nearest, the two edges' k-points lie 0.26 Å⁻¹ apart."]}, "run_times": {"this_property": ["HSE06 single point with band energies, 6 runs (12 atoms): from 40 s (20 k-points, bands at 2 k-points) to 2.1 min (64 k-points, bands at 4 k-points) on 16 vCPUs (AMD EPYC), summing to 7.6 min.", "HSE06 single point, 2 runs (12 atoms): 26 s (20 k-points) and 91 s (64 k-points) on 16 vCPUs (AMD EPYC).", "r²SCAN+SOC single point with band energies (12 atoms, 40 k-points, with a search for the band edges): 3.8 min on 16 vCPUs (AMD EPYC).", "HSE06+SOC single point with band energies, 4 runs (12 atoms, 20 k-points): from 2.3 min (bands at 1 k-point) to 7.0 min (bands at 10 k-points) on 32 vCPUs (AMD EPYC), summing to 14 min.", "Together these used 11 vCPU-hours."]}}